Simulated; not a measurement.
{"material": "amorphous SiO₂/largely crystalline HfO₂ with an oxide layer of 50% Ce and 50% Sc", "family": "dipole layers between amorphous silica and largely crystalline hafnia", "design": {"dopant": "Sc", "codopant": "Ce", "share": 50}, "added_cations_1e14_per_cm2": {"Ce": 3.63, "Sc": 3.63}, "method": "Learned potentials made this structure. NEP89 quenched the two films, and PET-MAD relaxed them, and then, with every mass set to 25 u, melted the middle of the stack at 5000 K, held it at 3200 K for 4.5 ps, cooled it to 1400 K in 9 ps and then to 100 K, and relaxed it. r²SCAN at 500 eV (PAW, Γ point, dipole correction) then relaxed it for up to 12 steps, towards 0.12 eV/Å. Atoms tagged 0 stayed where the potentials put them, and those tagged 2 moved as one body. The undoped stacks' and crystalline oxides' values were calculated beforehand in the DFT code, with the same PAW files. A threshold shift is the vacuum step of a blank, which is the same stack with a layer of HfO₂, less this stack's.", "check_against_measurements": "This method missed its check: for six elements, differences between mean shifts were 0.32 V off, where 0.25 was allowed and predicting no change gives 0.44. That supports a large change's direction, and not its size. The other quantities are unchecked. No measured shift was compared for Ce. Measured with Sc alone, in other stacks: −0.05 V for a whole film of its oxide, with fixed charge taken out (Adachi et al., ECS Transactions 11(4), 157, 2007).", "limits": "There is no silicon channel, gate metal or fixed charge, and the layer was put at the interface by hand. The potentials have no explicit long-range electrostatics. PET-MAD's energies favour large dipoles more than r²SCAN's do, so it probably exaggerates differences between layers. The slab's free faces can set its gap. The melt's height is fixed by an assumed volume for each oxide, which the added thickness mostly repeats.", "note": "This is one small glass. Its step scatters from glass to glass by 0.6 to 1.2 V, depending on the layer, so only the mean of many is a prediction. A state's shares are as the DFT code divides it among the atoms, and another division would give other shares.", "zero_of_the_shifts": "The blank only adds HfO₂ to HfO₂, which should shift nothing, yet its vacuum step lies 0.26 ± 0.05 V from that of the stack with no layer, for an unknown cause. So the zero of these shifts is unsure by about that much, and those from the blank were mostly more negative than the measured ones.", "threshold_shift_of_all_cells_V": {"mean": -0.417, "standard_error": 0.062, "cells": 126, "mean_from_the_stack_with_no_layer": -0.152}, "r2SCAN": {"vacuum_step_hafnia_less_silica_eV": -0.027, "slab_gap_eV": 1.244, "highest_filled_state_shares": {"Si": 0.0, "O": 0.94, "Hf": 0.05, "Sc": 0.0, "Ce": 0.01}, "lowest_empty_state_shares": {"Si": 0.0, "O": 0.03, "Hf": 0.0, "Sc": 0.0, "Ce": 0.97}, "threshold_shift_V": -0.934, "largest_force_left_eV_per_angstrom": 0.106, "dopants": {"Ce": {"effective_coordination_number": 5.42, "oxygen_bond_angstrom": 2.271, "share_of_its_oxygens_on_Si": 0.21, "share_of_its_oxygens_on_Hf": 0.84}, "Sc": {"effective_coordination_number": 4.33, "oxygen_bond_angstrom": 2.033, "share_of_its_oxygens_on_Si": 0.38, "share_of_its_oxygens_on_Hf": 0.62}}, "Si_O_Si_bridges": 41, "oxygens_on_one_Si": 14, "O_O_bonds": 0}, "structure_from_the_learned_potentials": {"cell_angstrom": [10.5, 10.5, 29.0], "elements": "Si O Si O O Si Si O Si O O O O Si O Si O O O O Si O Si O O Si Si Si O O O O Si O O Si O O O Si O O O Si O Si O O O O O O O Si Si O O O O O O O Si Si Si O Si O O Si O O Hf Hf Hf Hf Hf O O O Hf Hf O Hf Hf O O O O O O Hf O O O O O O Hf Hf O Hf O O O O O O Hf O O O Hf O Hf O Hf Hf O O O O O Hf O Hf O O O O O Hf Hf O Hf Hf O O O O O O O O Sc O O O O O Sc O O Ce Ce O Sc O O O O Ce O O Sc Ce", "tags": "1111001010010000000001011110000101010010101000101011001100011111111100112221222221112211211212121111121211121212221211212212121212211221211121221111111111111111111111", "positions_angstrom": [[7.035, 4.781, 9.068], [2.068, 3.605, 10.421], [1.002, 2.422, 10.522], [4.361, 4.392, 19.344], [0.617, 8.298, 5.741], [5.634, 7.336, 8.421], [6.834, 8.13, 13.228], [6.863, 6.361, 8.871], [1.377, 8.859, 12.14], [8.092, 10.269, 7.817], [0.619, 5.64, 5.876], [4.823, 7.754, 9.774], [3.835, 1.949, 5.25], [0.667, 4.243, 6.706], [4.625, 6.351, 7.595], [8.202, 0.136, 6.222], [4.425, 3.103, 7.492], [7.179, 9.641, 5.411], [0.771, 4.534, 8.305], [8.822, 2.155, 8.451], [4.677, 1.736, 8.33], [8.159, 4.688, 10.207], [8.435, 2.931, 7.084], [0.492, 7.779, 12.849], [5.642, 4.252, 9.594], [2.07, 1.135, 12.989], [4.57, 2.114, 11.498], [1.352, 7.004, 6.337], [7.817, 1.752, 6.1], [5.42, 7.312, 5.249], [9.778, 3.491, 6.384], [1.319, 1.203, 9.468], [3.579, 0.453, 5.893], [9.545, 4.856, 12.565], [2.006, 3.444, 6.274], [3.25, 7.911, 10.121], [9.753, 10.49, 5.742], [1.272, 7.04, 7.97], [2.827, 8.216, 11.638], [5.799, 8.831, 5.815], [6.024, 1.49, 11.552], [2.869, 7.014, 5.788], [0.903, 1.648, 11.962], [7.788, 0.97, 8.865], [6.238, 1.427, 8.654], [0.658, 9.84, 6.238], [5.698, 6.989, 13.229], [2.009, 0.063, 5.684], [0.03, 5.901, 10.297], [0.725, 9.852, 7.847], [7.98, 0.364, 10.334], [8.198, 0.854, 12.882], [3.978, 0.544, 7.471], [3.627, 3.347, 6.096], [2.025, 6.088, 15.567], [2.721, 9.164, 9.23], [5.976, 8.555, 7.408], [4.214, 4.76, 5.497], [7.401, 4.099, 7.607], [1.703, 10.066, 13.238], [0.711, 9.479, 10.734], [4.108, 2.074, 9.861], [9.577, 4.709, 10.955], [1.139, 5.906, 9.139], [7.164, 0.359, 11.744], [1.904, 7.353, 16.582], [1.335, 10.065, 9.336], [3.241, 6.185, 14.506], [4.566, 9.791, 5.332], [4.319, 6.324, 5.992], [10.072, 3.182, 10.608], [2.644, 6.293, 9.845], [6.894, 4.412, 22.219], [9.481, 2.658, 23.318], [4.231, 9.661, 23.31], [5.362, 9.662, 19.53], [9.483, 9.658, 23.315], [8.334, 0.912, 23.743], [5.484, 6.159, 21.735], [2.763, 6.16, 21.93], [1.647, 4.411, 22.222], [1.64, 2.755, 16.111], [2.388, 4.693, 16.463], [0.001, 2.398, 19.592], [9.48, 6.157, 23.317], [5.525, 4.414, 23.694], [7.223, 1.25, 16.553], [1.31, 9.553, 18.032], [0.274, 7.913, 23.684], [9.343, 5.538, 17.704], [9.442, 0.602, 19.815], [1.647, 7.912, 22.214], [8.857, 2.657, 18.381], [8.333, 4.411, 23.746], [7.036, 8.849, 14.742], [0.274, 4.407, 23.692], [1.289, 2.459, 18.094], [5.717, 1.058, 14.412], [9.663, 6.684, 13.934], [7.474, 0.318, 14.775], [1.78, 0.702, 16.262], [6.896, 7.906, 22.216], [6.804, 6.326, 17.922], [2.76, 2.663, 21.934], [1.513, 0.848, 20.037], [3.651, 2.416, 16.923], [6.707, 7.868, 20.186], [0.236, 2.653, 21.736], [5.513, 6.301, 19.567], [8.015, 6.157, 21.924], [4.332, 1.13, 19.385], [5.481, 2.669, 21.734], [6.897, 0.911, 22.216], [2.76, 9.662, 21.922], [7.964, 0.696, 18.375], [5.523, 0.913, 23.683], [4.294, 4.513, 17.303], [0.026, 9.383, 19.577], [8.334, 7.904, 23.743], [6.074, 3.355, 17.645], [8.009, 2.663, 21.929], [3.084, 7.915, 23.741], [6.931, 4.608, 20.148], [4.231, 2.663, 23.32], [0.296, 4.364, 19.961], [1.645, 0.911, 22.216], [1.521, 7.985, 20.041], [3.084, 0.91, 23.741], [6.754, 9.53, 18.105], [0.233, 9.662, 21.73], [5.524, 7.912, 23.687], [2.779, 7.945, 18.373], [0.254, 9.829, 16.098], [3.083, 4.414, 23.751], [4.232, 6.162, 23.32], [2.675, 0.819, 18.274], [5.483, 9.657, 21.727], [8.236, 7.51, 12.8], [9.347, 9.889, 17.511], [4.241, 7.921, 19.849], [0.24, 6.156, 21.737], [9.811, 8.151, 15.455], [0.274, 0.906, 23.69], [8.007, 9.658, 21.934], [4.773, 5.364, 13.762], [8.226, 5.984, 15.379], [5.185, 4.27, 15.391], [6.539, 9.436, 12.209], [3.851, 9.6, 18.011], [4.44, 3.687, 11.985], [3.826, 4.401, 10.17], [9.635, 0.585, 15.014], [3.507, 1.191, 12.272], [8.195, 4.1, 16.619], [9.219, 5.756, 19.781], [6.752, 0.932, 20.012], [5.48, 2.25, 15.893], [10.229, 3.271, 15.718], [0.681, 5.701, 14.803], [4.143, 6.436, 17.836], [7.883, 2.992, 14.616], [8.107, 7.649, 16.975], [1.847, 2.233, 14.141], [9.341, 7.827, 19.17], [5.574, 2.82, 19.632], [9.644, 2.618, 13.729]]}, "structure_after_r2SCAN": {"cell_angstrom": [10.5, 10.5, 29.0], "elements": "Si O Si O O Si Si O Si O O O O Si O Si O O O O Si O Si O O Si Si Si O O O O Si O O Si O O O Si O O O Si O Si O O O O O O O Si Si O O O O O O O Si Si Si O Si O O Si O O Hf Hf Hf Hf Hf O O O Hf Hf O Hf Hf O O O O O O Hf O O O O O O Hf Hf O Hf O O O O O O Hf O O O Hf O Hf O Hf Hf O O O O O Hf O Hf O O O O O Hf Hf O Hf Hf O O O O O O O O Sc O O O O O Sc O O Ce Ce O Sc O O O O Ce O O Sc Ce", "tags": "1111001010010000000001011110000101010010101000101011001100011111111100112221222221112211211212121111121211121212221211212212121212211221211121221111111111111111111111", "positions_angstrom": [[7.028, 4.778, 9.07], [2.11, 3.545, 10.445], [1.04, 2.359, 10.49], [4.605, 4.034, 19.216], [0.617, 8.298, 5.741], [5.634, 7.336, 8.421], [7.012, 7.867, 13.125], [6.863, 6.361, 8.871], [1.406, 8.746, 12.093], [8.092, 10.269, 7.817], [0.619, 5.64, 5.876], [4.849, 7.752, 9.776], [3.835, 1.949, 5.25], [0.667, 4.243, 6.706], [4.625, 6.351, 7.595], [8.202, 0.136, 6.222], [4.425, 3.103, 7.492], [7.179, 9.641, 5.411], [0.771, 4.534, 8.305], [8.822, 2.155, 8.451], [4.677, 1.736, 8.33], [8.164, 4.633, 10.195], [8.435, 2.931, 7.084], [0.594, 7.608, 12.782], [5.626, 4.267, 9.602], [2.089, 0.999, 12.907], [4.621, 1.952, 11.479], [1.352, 7.004, 6.337], [7.817, 1.752, 6.1], [5.42, 7.312, 5.249], [9.778, 3.491, 6.384], [1.397, 1.151, 9.446], [3.579, 0.453, 5.893], [9.608, 4.649, 12.525], [2.006, 3.444, 6.274], [3.275, 7.878, 10.092], [9.753, 10.49, 5.742], [1.272, 7.04, 7.97], [2.887, 8.194, 11.607], [5.799, 8.831, 5.815], [6.045, 1.273, 11.533], [2.869, 7.014, 5.788], [0.915, 1.549, 11.905], [7.788, 0.97, 8.865], [6.238, 1.427, 8.654], [0.658, 9.84, 6.238], [5.848, 6.76, 13.077], [2.009, 0.063, 5.684], [0.038, 5.848, 10.297], [0.725, 9.852, 7.847], [8.031, 0.317, 10.304], [8.309, 0.754, 12.836], [3.978, 0.544, 7.471], [3.627, 3.347, 6.096], [2.208, 5.752, 15.382], [2.748, 9.118, 9.182], [5.976, 8.555, 7.408], [4.214, 4.76, 5.497], [7.401, 4.099, 7.607], [1.687, 9.95, 13.196], [0.741, 9.39, 10.695], [4.137, 2.027, 9.865], [9.603, 4.615, 10.911], [1.147, 5.897, 9.138], [7.258, 0.218, 11.732], [2.162, 7.014, 16.397], [1.369, 10.017, 9.318], [3.386, 5.822, 14.274], [4.566, 9.791, 5.332], [4.319, 6.324, 5.992], [10.119, 3.118, 10.495], [2.658, 6.269, 9.832], [7.177, 4.031, 22.062], [9.764, 2.278, 23.16], [4.514, 9.28, 23.153], [5.624, 9.299, 19.374], [9.766, 9.278, 23.158], [8.617, 0.532, 23.586], [5.768, 5.779, 21.577], [3.046, 5.78, 21.773], [1.93, 4.031, 22.064], [1.811, 2.476, 16.026], [2.586, 4.384, 16.306], [0.257, 2.043, 19.476], [9.763, 5.777, 23.16], [5.808, 4.034, 23.537], [7.418, 0.889, 16.451], [1.597, 9.222, 17.837], [0.558, 7.533, 23.526], [9.633, 5.302, 17.611], [9.696, 0.267, 19.712], [1.93, 7.531, 22.057], [9.085, 2.343, 18.305], [8.616, 4.031, 23.588], [7.248, 8.514, 14.66], [0.557, 4.026, 23.534], [1.518, 2.078, 17.971], [5.937, 0.716, 14.302], [9.809, 6.456, 13.88], [7.689, -0.03, 14.696], [2.014, 0.418, 16.066], [7.179, 7.526, 22.058], [7.051, 5.851, 17.736], [3.043, 2.283, 21.777], [1.774, 0.452, 19.87], [3.861, 2.096, 16.774], [7.002, 7.463, 20.004], [0.519, 2.273, 21.578], [5.792, 5.921, 19.421], [8.298, 5.777, 21.766], [4.591, 0.775, 19.219], [5.765, 2.289, 21.577], [7.181, 0.531, 22.059], [3.043, 9.282, 21.765], [8.238, 0.38, 18.254], [5.806, 0.532, 23.525], [4.486, 4.169, 17.182], [0.345, 9.089, 19.427], [8.617, 7.524, 23.586], [6.296, 3.016, 17.507], [8.293, 2.283, 21.772], [3.367, 7.535, 23.584], [7.201, 4.222, 19.984], [4.514, 2.282, 23.163], [0.644, 4.009, 19.811], [1.928, 0.531, 22.059], [1.776, 7.607, 19.855], [3.367, 0.529, 23.584], [7.043, 9.156, 17.959], [0.516, 9.282, 21.573], [5.808, 7.531, 23.53], [3.049, 7.594, 18.192], [0.487, 9.568, 15.945], [3.366, 4.034, 23.594], [4.516, 5.781, 23.162], [2.952, 0.466, 18.091], [5.766, 9.277, 21.57], [8.396, 7.224, 12.667], [9.629, 9.622, 17.394], [4.514, 7.561, 19.678], [0.523, 5.776, 21.58], [10.013, 7.885, 15.377], [0.557, 0.526, 23.532], [8.29, 9.278, 21.776], [5.013, 5.085, 13.679], [8.416, 5.757, 15.314], [5.371, 3.984, 15.291], [6.759, 9.241, 12.175], [4.135, 9.248, 17.845], [4.546, 3.509, 12.02], [3.85, 4.362, 10.299], [9.807, 0.314, 14.899], [3.519, 1.017, 12.183], [8.307, 3.885, 16.658], [9.624, 5.477, 19.686], [7.003, 0.554, 19.859], [5.727, 1.955, 15.74], [10.365, 2.974, 15.694], [0.837, 5.384, 14.642], [4.393, 6.085, 17.676], [7.952, 2.832, 14.657], [8.34, 7.368, 16.948], [1.917, 2.108, 14.042], [9.607, 7.552, 19.056], [5.827, 2.466, 19.501], [9.727, 2.477, 13.732]]}, "run_times": ["melt and quench of 2 cells with the learned potential PET-MAD, 64 runs (166 atoms): 2,159 to 4,455 s each on 4 vCPUs (AMD EPYC, Intel Xeon).", "r²SCAN relaxation, 127 runs (166 atoms): 387 to 5,953 s each on 16 vCPUs (AMD EPYC, Intel Xeon).", "HSE06 single point, 4 runs (166 atoms): 468 to 1,099 s each on 16 vCPUs (AMD EPYC, Intel Xeon)."]}